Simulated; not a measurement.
{"formula": "K3NaPu2O6", "space_group": "C2/m", "property": "band gap", "method": {"name": "HSE06, without phonons or spin–orbit coupling", "program": "dft", "known_error": "We have no test on such magnets, and in our tests on four magnetic dioxides of actinides HSE06 missed the measured gap by 0.3 eV on average."}, "notes": ["The least direct gap is taken within one spin.", "Spin–orbit coupling, which is left out, splits a partly filled f shell, and may change this gap markedly.", "Coordinates of k are in the reciprocal axes of the conventional cell.", "The remaining notes are on the crystal's structure and ground state.", "A partly filled 5f shell has several states in r²SCAN, and a calculation can end in one that is up to 0.1 eV per atom above the lowest, with another gap and another ranking of the magnetic orders.", "r²SCAN puts the filled 5f levels of plutonium too high and the empty ones too low, so the real gap may be much wider than r²SCAN's, as it was by 1.5 to 2 eV in our tests of three dioxides.", "r²SCAN can choose the wrong magnetic order, or give one to a crystal that really has none."], "caution": "The crystal's structure or ground state is in some doubt; see the notes after the results.", "values": {"band_gap_eV": 2.69, "gap_type": "indirect", "valence_top_at": "zone-boundary point k = (0, 1, 0)", "conduction_bottom_at": "Γ", "least_direct_gap_eV": 2.89, "least_direct_gap_at": "zone-boundary point k = (0, 1, 0)", "band_gap_with_spin_orbit_eV": null}, "structure": {"cell": {"a": 6.036, "b": 10.577, "c": 6.476, "beta": 108.03}, "sites": [["K", "2a", 0, 0, 0], ["K", "4g", 0, 0.3451, 0], ["Na", "2d", 0, 0.5, 0.5], ["Pu", "4h", 0, 0.1666, 0.5], ["O", "4i", 0.1969, 0, 0.6886], ["O", "8j", 0.2495, 0.3153, 0.6928]], "relaxed_in": "r²SCAN", "starting_structure": "a calculated one from the Alexandria database"}, "ground_state": {"method": "r²SCAN", "program": "dft", "energy_above_hull_meV_per_atom": 0, "band_gap_eV": 0.76, "band_gap_with_spin_orbit_eV": 0.74, "magnetic_order": "ferromagnetic", "kind_of_order_is_decided_in_this_method": false}, "notes_on_the_results": {"notes": ["Both edges belong to the majority spin.", "HSE06 with spin–orbit coupling isn't set up here for magnets. The change that the coupling makes in r²SCAN would leave a gap of 2.67 eV, but what it does to this partly filled shell there needn't hold in HSE06.", "The remaining notes are on the crystal's structure and ground state.", "The ground state's moments on plutonium are the spins alone, without the orbital moments that spin–orbit coupling brings. The real moments on plutonium, and their order, may be quite different, or they may vanish.", "The magnetic order is undecided, since the lowest states are too close to rank with confidence."]}, "run_times": {"this_property": ["HSE06 single point with band energies, 2 runs (12 atoms, 36 k-points, bands at 3 k-points, spin-polarised): 2.1 to 4.9 min each on 16 vCPUs.", "PBEsol+U single point, 2 runs (12 atoms, 18 k-points, spin-polarised): 9 to 10 s each on 4 vCPUs (Intel Xeon).", "PBEsol+U search for the lowest filling of the orbitals (12 atoms, 18 k-points, spin-polarised, light settings): 41 s on 4 vCPUs (Intel Xeon).", "Together these used 1.9 vCPU-hours."]}}